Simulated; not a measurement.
{"formula": "Na2CaMnAl2(PO4)2(OH)2F4", "space_group": "P-1", "property": "Bader charges", "method": {"name": "r²SCAN+U (U = 1.7 eV on Mn), with Bader's analysis of the density", "program": "our DFT code", "known_error": "In our tests on over 100 crystals, our DFT code's and VASP's mean charges of an element differed by 0.01 e in the median, and by about 0.3 e at most, in perchlorates, where our DFT code's match a calculation with all the electrons."}, "notes": ["Sites are numbered by element in the order of the structure's list, and are given only where an element's atoms differ by 0.05 e or more.", "A Bader charge is not an oxidation state: in a salt it's usually smaller, and in an alloy it also counts how the atoms share the space.", "Our own script averages the atoms' charges, and gives any maximum of the density on a bond between two like atoms of a non-metal or metalloid to those atoms.", "The remaining notes are on the crystal's structure and ground state.", "In our tests on oxides of divalent Mn or Ni, the gap in r²SCAN with a U was mostly too narrow, by up to 1.8 eV.", "r²SCAN+U can choose the wrong magnetic order, or give one to a crystal that really has none."], "structure": {"cell": {"a": 5.438, "b": 6.825, "c": 7.137, "alpha": 89.68, "beta": 89.41, "gamma": 70.83}, "sites": [["Na", "2i", 0.0309, 0.4553, 0.7392], ["Ca", "1a", 0, 0, 0], ["Mn", "1b", 0, 0, 0.5], ["Al", "1e", 0.5, 0.5, 0], ["Al", "1h", 0.5, 0.5, 0.5], ["H", "2i", 0.4583, 0.7356, 0.2499], ["P", "2i", 0.4632, 0.1318, 0.2592], ["O", "2i", 0.2519, 0.0145, 0.7282], ["O", "2i", 0.2696, 0.0094, 0.2602], ["O", "2i", 0.3927, 0.2826, 0.4249], ["O", "2i", 0.4328, 0.2566, 0.0753], ["O", "2i", 0.4804, 0.416, 0.7511], ["F", "2i", 0.1477, 0.646, 0.9988], ["F", "2i", 0.1545, 0.6649, 0.5107]], "relaxed_in": "r²SCAN+U (U = 1.7 eV on Mn)", "starting_structure": "a calculated one from the Materials Project"}, "values": {"mean_charges_e": {"Na": 0.91, "Ca": 1.68, "Mn": 1.63, "Al": 2.62, "H": 0.62, "P": 3.88, "O": -1.58, "F": -0.89}, "charges_of_unlike_sites_e": {"O1": -1.58, "O2": -1.57, "O3": -1.63, "O4": -1.63, "O5": -1.49}, "mean_basin_volumes_Å3": {"Na": 8.3, "Ca": 11.8, "Mn": 10.1, "Al": 3.1, "H": 1.5, "P": 2.7, "O": 14.3, "F": 13.6}}, "ground_state": {"method": "r²SCAN+U", "program": "our DFT code", "energy_above_hull_meV_per_atom": 0, "magnetic_order": "antiferromagnetic"}, "run_times": {"this_property": ["Our DFT code, r²SCAN+U single point with Bader charges (48 atoms, 90 k-points, spin-polarised): 44 s on 16 vCPUs (AMD EPYC)."]}}